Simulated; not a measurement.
{"formula": "RbPd2Se3", "space_group": "R-3m", "property": "Bader charges", "method": {"name": "r²SCAN+rVV10, with Bader's analysis of the density", "program": "our DFT code", "known_error": "In our tests on over 100 crystals, our DFT code's and VASP's mean charges of an element differed by 0.01 e in the median, and by about 0.3 e at most, in perchlorates, where our DFT code's match a calculation with all the electrons."}, "notes": ["Sites are numbered by element in the order of the structure's list, and are given only where an element's atoms differ by 0.05 e or more.", "A Bader charge is not an oxidation state: in a salt it's usually smaller, and in an alloy it also counts how the atoms share the space.", "Our own script averages the atoms' charges, and gives any maximum of the density on a bond between two like atoms of a non-metal or metalloid to those atoms."], "caution": "The crystal's structure or ground state is in some doubt; see the notes after the results.", "values": {"mean_charges_e": {"Rb": 0.81, "Pd": 0.17, "Se": -0.38}, "charges_of_unlike_sites_e": {"Pd1": 0.31, "Pd2": 0.13}, "mean_basin_volumes_Å3": {"Rb": 28.2, "Pd": 18.7, "Se": 29.9}}, "structure": {"cell": {"a": 7.301, "c": 20.203}, "sites": [["Rb", "6c", 0, 0, 0.2001], ["Pd", "3a", 0, 0, 0], ["Pd", "9e", 0.5, 0, 0], ["Se", "18h", 0.1628, 0.8372, 0.6024]], "relaxed_in": "r²SCAN+rVV10", "starting_structure": "a calculated one from the Open Quantum Materials Database"}, "ground_state": {"method": "r²SCAN+rVV10", "program": "our DFT code", "energy_above_hull_meV_per_atom": 0, "magnetic_order": "none"}, "notes_on_the_results": {"notes": ["The remaining notes are on the crystal's structure and ground state.", "At its size, the gap in r²SCAN+rVV10 is typically 20 to 40% too narrow, by our tests, and can be under half the real one."]}, "run_times": {"this_property": ["Our DFT code, r²SCAN+rVV10 single point with Bader charges (12 atoms, 5×5×5 k-mesh): 61 s on 4 vCPUs (Intel Xeon)."]}}